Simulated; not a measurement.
{"formula": "Ca5Al2P6", "space_group": "Pbam", "property": "point defect", "of": {"defect": "N on P's site", "site": ["P", "4g", 0.1592, 0.8134, 0]}, "method": {"name": "r²SCAN supercell at one k-point, searched from several starting structures in PBEsol, corrected for its size, and set against HSE06's band edges", "program": "VASP 6.6.1, with our DFT code for the band edges and the permittivity, and pydefect 0.10.1 for the correction"}, "notes": ["An electron that might trap itself beside it wasn't sought. Only the nearest neighbours are listed, so longer bonds may be left out."], "caution": "Some of these results are doubtful; see the notes after them.", "structure": {"cell": {"a": 11.111, "b": 12.765, "c": 4.026}, "sites": [["Ca", "2a", 0, 0, 0], ["Ca", "4g", 0.0891, 0.2536, 0], ["Ca", "4g", 0.1782, 0.5101, 0], ["Al", "4h", 0.1707, 0.7115, 0.5], ["P", "4g", 0.1592, 0.8134, 0], ["P", "4h", 0.0139, 0.4121, 0.5], ["P", "4h", 0.1594, 0.1008, 0.5]], "relaxed_in": "r²SCAN", "starting_structure": "a calculated one from the Alexandria database"}, "values": {"stable_charges": null, "transition_levels": null, "formation_energy_with_fermi_level_at_valence_band_top_eV": null, "formation_energy_with_fermi_level_in_mid_gap_eV": null}, "ground_state": {"method": "r²SCAN", "program": "our DFT code", "energy_above_hull_meV_per_atom": 12, "magnetic_order": "none"}, "notes_on_the_results": {"notes": ["Charges from +2 to −2 were calculated, in a supercell of 78 atoms whose images lie 11.1 Å apart. There, at one mean-value k-point, away from Γ, VASP relaxed 20 defect structures with PBEsol, and then, with r²SCAN, the best at each charge that the defect held. A relaxation stops, often at its first step in the second functional, once it is predicted to gain under 4 meV more in the first or 8 meV in the second, and that gain is counted. One that runs out of steps may have up to 50 meV left. The size correction (after Kumagai and Oba) uses a static permittivity of 14.8 to 16.6 by axis. Of three sites it is on the one that is lowest at a charge of 0, by 0.40 and 0.97 eV in PBEsol. Its other charges were started only there, and on another site its levels may differ.", "The band edges are HSE06's, by our DFT code, 1.2 eV apart. Aligned by the mean electrostatic potential, HSE06's valence-band top lies 0.26 eV below r²SCAN's, and its conduction-band bottom 0.13 eV above r²SCAN's, whose gap is 0.81 eV with the supercell's settings. Unless it is said below, a deep level stays put while those edges move, so its depth changes by that edge's shift.", "The defect's levels aren't settled, since the search for a trapped hole found only one that has at most a quarter of its orbital on any one atom, and whose depth this method can't give.", "What follows is what came out all the same, and none of it is settled. As the Fermi level rises through the gap, the defect's charge goes from 0 to −2. (0/−2) lies 1.09 eV above the valence-band top and 0.11 eV below the conduction-band bottom. It takes more than one electron at once, but there the charge −1 lies 0.05 eV higher, so near that a negative U isn't shown.", "At a charge of 0, it has 2 Al at 1.88 Å and 2 Ca at 2.55 to 2.77 Å, where P had 2 Al at 2.40 Å and 2 Ca at 2.89 Å, and lies 0.6 Å off the site. At a charge of −2, it has 2 Al at 1.88 to 1.91 Å and 2 Ca at 2.65 to 2.75 Å, where P had 2 Al at 2.40 Å and 2 Ca at 2.89 Å, and lies 0.4 Å off the site.", "Formation energy, not settled: 2.16 eV with the Fermi level in mid-gap (2.16 eV at the valence-band top and 1.95 eV at the conduction-band bottom), under the conditions of growth that favour the defect most, with chemical potentials, counted from the elements at 0 K, of −2.02 eV for N and −0.57 eV for P, in equilibrium with solid Ca₃Al₂P₄ from the Materials Project, solid AlN from the Materials Project and solid Ca₃AlP₃ (structure by analogy). These energies put the crystal 12 meV per atom above its competing phases of other formulas, which is within the functional's error, so it is taken as level with them, which narrows the chemical potentials' range or fixes them.", "At a charge of −2 the defect can capture a hole from the valence-band top, which frees 1.04 eV. Its luminescence isn't settled, since its levels aren't, so these numbers are only for information. The atoms then move, by 2.7 amu^½ Å in mass-weighted distance, and give 0.42 eV to phonons, so the emission peaks at 0.62 eV. Of that relaxation, 0.06 eV is the correction for the cell's size, mostly for the ions' polarisation beyond it. The motion and its forces are only those within the cell. By the forces that set off that motion, the phonons' mean energy is 34 meV, and so the Huang–Rhys factor is 12. That makes the band 0.28 eV wide at half its height in the cold, and 0.37 eV at 300 K. The two states' parabolas cross 0.23 eV up, which is the classical barrier to capture without light. Any error in HSE06's gap passes into these energies. This capture is at the level (−1/−2), 1.04 eV above the valence-band top and 0.15 eV below the conduction-band bottom. That isn't among the levels above, since the state at a charge of −1 misses being stable by 0.05 eV where it comes nearest. In that state, with one unpaired electron and 58% of the atoms' spin on two P, it has 2 Al at 1.89 Å and 2 Ca at 2.61 to 2.78 Å, where P had 2 Al at 2.40 Å and 2 Ca at 2.89 Å, and lies 0.5 Å off the site.", "That near the conduction-band bottom, and at so high a charge, (0/−2) may not lie in the gap at all, given the error of the correction for the cell's size.", "These further numbers aren't settled. At a charge of +1 the search for a trapped hole found one that is bound by 0.01 eV, but only 12% of it lies on its leading atom. The distortion that traps the hole costs 0.20 eV, so that its light would peak at 0.98 eV.", "The remaining notes are on the crystal's structure and ground state.", "At its size, the gap in r²SCAN is typically 20 to 40% too narrow, by our tests, and can be under half the real one."], "on_the_method": {"known_error": "This sort of defect wasn't checked systematically, but donors' levels deeper than 0.1 eV were 0.4 eV from measured ones on average, and anion vacancies' 0.6 eV; formation energies were 0.5 eV off for Schottky and Frenkel pairs, nearly all in halides, and a like calculation of neutral oxygen vacancies was 0.8 eV off."}}, "run_times": {"this_property": ["Our DFT code, r²SCAN single point (26 atoms, 20 k-points): 8 s on 4 vCPUs (AMD EPYC).", "Our DFT code, HSE06 single point with band energies (26 atoms, 32 k-points, bands at 2 k-points): 3.2 min on 32 vCPUs (AMD EPYC).", "Our DFT code, r²SCAN single point with band energies (26 atoms, 63 k-points, bands at 4 k-points): 7 s on 16 vCPUs (AMD EPYC).", "Our DFT code, r²SCAN DFPT Γ-point phonons, permittivity and Born charges with their ground state (26 atoms, 48 k-points, 144-point k-mesh for the density and further k-points of its own for the field's response): 5.3 min on 16 vCPUs (AMD EPYC).", "pydefect, finite-size charge corrections, 27 runs: 2 to 4 s each on 4 vCPUs, summing to 66 s.", "Its runs, timed or not, include those on the perfect crystal, and any on an element, but not those behind its hull of competing phases."]}}